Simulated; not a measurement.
{"formula": "MgZr2Rh", "space_group": "P4mm", "property": "plasma frequency and Fermi velocity", "method": {"name": "r²SCAN", "program": "The DFT code and BoltzTraP2 26.3.1", "known_error": "In our tests on 28 metals, its plasma frequencies missed the measured ones by 13% in the median and were mostly too high, most of all in the magnets Fe and FeSn, at 1.7 and 2.6 times the measured."}, "notes": ["BoltzTraP2 interpolated the bands from 234 irreducible k-points. The sums over the Fermi surface are at 300 K, without spin–orbit coupling. The plasma frequency is Drude's, unscreened. All electrons are taken to have one mean free path λ, which isn't calculated. Correlations that make electrons heavier are left out."], "structure": {"cell": {"a": 3.251, "c": 7.445}, "sites": [["Mg", "1a", 0, 0, 0], ["Zr", "1a", 0, 0, 0.4146], ["Zr", "1b", 0.5, 0.5, 0.6974], ["Rh", "1b", 0.5, 0.5, 0.2122]], "relaxed_in": "r²SCAN", "starting_structure": "a calculated one from the Alexandria database"}, "values": {"plasma_frequency_eV": 3.59, "rms_fermi_velocity_1e5_m_per_s": 4.99, "resistivity_times_mean_free_path_1e-16_ohm_m2": 19.8, "lowest_plasma_frequency_eV": 3.32, "highest_plasma_frequency_eV": 3.71, "resistivity_times_mean_free_path_along_best_axis_1e-16_ohm_m2": 18.2, "resistivity_times_mean_free_path_along_worst_axis_1e-16_ohm_m2": 24.3}, "ground_state": {"method": "r²SCAN", "program": "dft", "energy_above_hull_meV_per_atom": 26, "magnetic_order": "none"}, "notes_on_the_results": {"notes": ["The plasma frequency is 3.71 eV in the ab plane and 3.32 along c, with a root mean square of 3.59. On their own k-mesh, these sums have 0.39 states per eV and atom at the Fermi level.", "The resistivity times λ is 18.2 × 10⁻¹⁶ Ω m² in the ab plane and 24.3 along c, with a harmonic mean of 19.8."]}, "run_times": {"this_property": ["r²SCAN single point with band energies, 3 runs (4 atoms, 576 k-points): from 11 s (bands at 105 k-points) to 23 s (bands at 320 k-points) on 4 vCPUs (AMD EPYC), summing to 50 s.", "BoltzTraP2, band interpolation and Boltzmann transport, 2 runs (4 atoms, 3 bands): 4 s (234 irreducible k-points) and 5 s (105 irreducible k-points) on 4 vCPUs (AMD EPYC).", "Together these used 3.9 vCPU-minutes."]}}